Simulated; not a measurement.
{"formula": "BaSrMnWO6", "space_group": "F-43m", "property": "band gap and magnetic moments under pressure", "method": {"name": "r²SCAN+U (U = 1.7 eV on Mn and 3 eV on W), from cells of slightly less and more volume with the shape and atoms relaxed, at 0 K", "program": "dft", "known_error": "In our tests of r²SCAN on nine mostly stiff crystals without moments, the gap's dE/d ln V was on average 1.0 eV from the measured one and its dE/dP 7 meV per GPa, though a soft crystal's error per GPa can be many times that, and those tests say nothing of a magnet's slopes."}, "notes": ["The slopes leave out spin–orbit coupling, which can change them.", "The remaining notes are on the crystal's structure and ground state.", "In our tests on oxides of divalent Mn or Ni, the gap in r²SCAN with a U was mostly too narrow, by up to 1.8 eV.", "r²SCAN+U can choose the wrong magnetic order, or give one to a crystal that really has none."], "caution": "Some of these results are doubtful; see the notes after them.", "structure": {"cell": {"a": 8.142}, "sites": [["Ba", "4a", 0, 0, 0], ["Sr", "4b", 0.5, 0.5, 0.5], ["Mn", "4c", 0.25, 0.25, 0.25], ["W", "4d", 0.75, 0.75, 0.75], ["O", "24g", 0.5141, 0.25, 0.25]], "relaxed_in": "r²SCAN+U (U = 1.7 eV on Mn and 3 eV on W)", "starting_structure": "a calculated one from the Materials Project"}, "values": {"gap_slope_with_pressure_meV_per_GPa": -53.0, "gap_slope_with_log_volume_eV": 7.35, "least_direct_gap_slope_with_log_volume_eV": 7.35, "log_moment_slope_with_log_volume": 0.11, "hydrostatic_bulk_modulus_GPa": 139}, "ground_state": {"method": "r²SCAN+U", "program": "dft", "energy_above_hull_meV_per_atom": 19, "band_gap_eV": 2.18, "band_gap_with_spin_orbit_eV": 2.15, "magnetic_order": "antiferromagnetic"}, "notes_on_the_results": {"notes": ["With 2% less and more volume (steps of 0.02 in ln V), and the shape and atoms relaxed, in the same magnetic order, the pressure changes by +2.91 and −2.64 GPa, which is a bulk modulus of 139 GPa.", "The r²SCAN+U gap changes by −148 meV when squeezed and by +146 meV when stretched, so dE/d ln V is 7.35 eV and dE/dP is −53.0 meV per GPa.", "The gap stays direct, so the least direct gap has nearly the same slope.", "The integral of the spin density's size, which is 0.49 μB per atom, changes by −0.22% when squeezed and by +0.20% when stretched, so d ln m/d ln V is 0.11.", "A small strain leads to a lower energy, so the structure may be unstable, and these results are for it with its symmetry kept."]}, "run_times": {"this_property": ["r²SCAN+U relaxation in a fixed cell, 5 runs (20 atoms, 196 k-points, spin-polarised): from 33 s (2 steps) to 61 s (6 steps) on 16 vCPUs (AMD EPYC), summing to 3.9 min.", "r²SCAN+U single point with band energies, 3 runs (20 atoms, 196 k-points, bands at 22 k-points, spin-polarised): 22 to 25 s each on 16 vCPUs (AMD EPYC), summing to 70 s.", "Together these used 81 vCPU-minutes."]}}